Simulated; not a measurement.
{"formula": "BaNiO3", "space_group": "P6_3/mmc", "property": "core-level binding energy in X-ray photoemission", "of": {"line": "Ba 3d5/2"}, "method": {"name": "r²SCAN+U (U = 2.4 eV on Ni) without the valence electrons' spin–orbit coupling, with a core electron taken out of one atom in a supercell of 60 atoms, and the valence electrons relaxed (ΔSCF)", "program": "dft", "known_error": "We have set no line with a U against a measurement. Without one, r²SCAN's own energies in crystals with a gap were usually too high, by up to 1.3 eV for a 1s line and 3.8 for others."}, "notes": ["The hole leaves the supercell charged. The DFT code adds 0.41 eV for its periodic images, with the electrons' permittivity of 4.4 to 7.8 that it gives in r²SCAN.", "Counted from the valence band's top, an energy tells as much of that top as of the atom's charge, and a spectrum that is counted from the Fermi level would lie higher.", "The energies are the calculation's own, with no measured line to set their scale. In the supercell, the DFT code's search for a lower state of the electrons was off. Satellites, vibrations and surfaces are left out.", "The remaining notes are on the crystal's structure and ground state.", "In a compound of low-spin Fe, Co or Ni without moments, the gap in r²SCAN+U can be too wide as well as too narrow."], "values": {"binding_energy_from_the_valence_band_top_eV": 776.74, "counted_from": "the valence band's top"}, "structure": {"cell": {"a": 5.65, "c": 4.779}, "sites": [["Ba", "2c", "1/3", "2/3", 0.25], ["Ni", "2a", 0, 0, 0], ["O", "6h", 0.8531, 0.7062, 0.25]], "relaxed_in": "r²SCAN+U (U = 2.4 eV on Ni)", "starting_structure": "a calculated one from the Materials Project"}, "ground_state": {"method": "r²SCAN+U", "program": "dft", "energy_above_hull_meV_per_atom": 0, "magnetic_order": "none"}, "notes_on_the_results": {"notes": ["The same calculation in plain r²SCAN gives 777.02 eV.", "The remaining notes are on the crystal's structure and ground state.", "The crystal's relaxation began in space group P6_3mc with 10 atoms in the primitive cell, and ended within 0.03 Å of the higher symmetry of space group P6_3/mmc."]}, "run_times": {"this_property": ["r²SCAN+U single point (10 atoms, 162 k-points): 10 s on 4 vCPUs (AMD EPYC).", "r²SCAN DFPT permittivity and Born charges with their ground state (10 atoms, 150 k-points, 150-point k-mesh for the density and further k-points of its own for the field's response): 8 s on 16 vCPUs (AMD EPYC).", "pydefect, image-charge correction: 2 s on 4 vCPUs (AMD EPYC).", "r²SCAN+U ΔSCF core-level binding energy from a ground state and a spin-polarised core-hole run (60 atoms, 3×3×3 k-mesh): 2.4 min on 16 vCPUs (AMD EPYC).", "r²SCAN single point (10 atoms, 162 k-points): 7 s on 4 vCPUs (AMD EPYC).", "r²SCAN ΔSCF core-level binding energy from a ground state and a spin-polarised core-hole run (60 atoms, 3×3×3 k-mesh): 1.9 min on 16 vCPUs (AMD EPYC).", "Together these used 72 vCPU-minutes."]}}